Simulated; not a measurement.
{"formula": "Y2ZrCu", "space_group": "P4/mmm", "property": "magnetic moments under pressure", "method": {"name": "r²SCAN, from cells of slightly less and more volume with the shape and atoms relaxed, at 0 K", "program": "dft", "known_error": "In our tests of r²SCAN on three strongly magnetic metals, the net moment's fall with pressure was within 12% of the measured one in two of them, but three times too small in YFe₂, and in 29 crystals whose d ln m/d ln V was 1 or more, another meta-GGA found no magnetic order in half, and typically differed by a factor of two in the rest."}, "caution": "The crystal's structure or ground state is in some doubt; see the notes after the results.", "values": {"log_moment_slope_with_log_volume": 8.84, "hydrostatic_bulk_modulus_GPa": 64.4}, "structure": {"cell": {"a": 3.394, "c": 8.368}, "sites": [["Y", "2g", 0, 0, 0.2853], ["Zr", "1c", 0.5, 0.5, 0], ["Cu", "1d", 0.5, 0.5, 0.5]], "relaxed_in": "r²SCAN", "starting_structure": "a calculated one from the Alexandria database"}, "ground_state": {"method": "r²SCAN", "program": "dft", "energy_above_hull_meV_per_atom": 98, "magnetic_order": "antiferromagnetic", "kind_of_order_is_decided_in_this_method": false}, "notes_on_the_results": {"notes": ["With 2% less and more volume (steps of 0.02 in ln V), and the shape and atoms relaxed, in the same magnetic order, the pressure changes by +1.33 and −1.24 GPa, which is a bulk modulus of 64.4 GPa. Each 1% of volume changes a by 0.32% and c by 0.36%.", "The integral of the spin density's size, which is 0.14 μB per atom, changes by −18.65% when squeezed and by +16.72% when stretched, so d ln m/d ln V is 8.84.", "The remaining notes are on the crystal's structure and ground state.", "The magnetic order is undecided, since the lowest states are too close to rank with confidence. DFT often gives a metal weak moments that the real one lacks, so this one's may not be real."]}, "run_times": {"this_property": ["r²SCAN relaxation in a fixed cell, 7 runs (8 atoms, 486 k-points, spin-polarised): from 7 s (1 step) to 23 s (3 steps) on 16 vCPUs, summing to 1.8 min."]}}